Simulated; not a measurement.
{"formula": "La2BC2", "space_group": "C2/m", "property": "plasma frequency and Fermi velocity", "method": {"name": "r²SCAN", "program": "The DFT code and BoltzTraP2 26.3.1", "known_error": "In our tests on 28 metals, its plasma frequencies missed the measured ones by 13% in the median and were mostly too high, most of all in the magnets Fe and FeSn, at 1.7 and 2.6 times the measured."}, "notes": ["BoltzTraP2 interpolated the bands from 5480 irreducible k-points. The sums over the Fermi surface are at 300 K, without spin–orbit coupling. The plasma frequency is Drude's, unscreened. All electrons are taken to have one mean free path λ, which isn't calculated. Correlations that make electrons heavier are left out."], "structure": {"cell": {"a": 5.612, "b": 5.564, "c": 5.936, "beta": 110.67}, "sites": [["La", "4i", 0.3318, 0, 0.7146], ["B", "2a", 0, 0, 0], ["C", "4i", 0.1475, 0, 0.2612]], "relaxed_in": "r²SCAN", "starting_structure": "a calculated one from the Open Quantum Materials Database"}, "values": {"plasma_frequency_eV": 4.03, "rms_fermi_velocity_1e5_m_per_s": 6.14, "resistivity_times_mean_free_path_1e-16_ohm_m2": 19.2, "lowest_plasma_frequency_eV": 3.59, "highest_plasma_frequency_eV": 4.73, "resistivity_times_mean_free_path_along_best_axis_1e-16_ohm_m2": 13.9, "resistivity_times_mean_free_path_along_worst_axis_1e-16_ohm_m2": 25.0}, "ground_state": {"method": "r²SCAN", "program": "dft", "energy_above_hull_meV_per_atom": 0, "magnetic_order": "none"}, "notes_on_the_results": {"notes": ["The plasma frequency is 4.73 eV at 3° from the normal to the ab plane, 3.67 at 3° from a and 3.59 along b, with a root mean square of 4.03. On their own k-mesh, these sums have 0.29 states per eV and atom at the Fermi level.", "The resistivity times λ is 13.9 × 10⁻¹⁶ Ω m² at 3° from the normal to the ab plane, 22.8 at 3° from a and 25.0 along b, with a harmonic mean of 19.2."]}, "run_times": {"this_property": ["r²SCAN single point with band energies, 4 runs (5 atoms, 588 k-points): from 11 s to 22 s (both of those: bands at 320 k-points) on 4 vCPUs (AMD EPYC), summing to 62 s.", "r²SCAN single point with band energies, 4 runs (5 atoms, 588 k-points): from 7 s (bands at 670 k-points) to 18 s (bands at 1,904 k-points) on 16 vCPUs (AMD EPYC), summing to 59 s.", "BoltzTraP2, band interpolation and Boltzmann transport, 3 runs (5 atoms, 2 bands): from 6 s (267 irreducible k-points) to 23 s (1,904 irreducible k-points) on 4 vCPUs (AMD EPYC), summing to 36 s.", "BoltzTraP2, band interpolation and Boltzmann transport (5 atoms, 2 bands, 5,480 irreducible k-points): 59 s on 32 vCPUs (AMD EPYC).", "Together these used 54 vCPU-minutes."]}}